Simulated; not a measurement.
{"formula": "V4Ru5Ge", "space_group": "P4/mmm", "property": "Bader charges", "method": {"name": "r²SCAN, with Bader's analysis of the density", "program": "our DFT code", "known_error": "In our tests on over 100 crystals, our DFT code's and VASP's mean charges of an element differed by 0.01 e in the median, and by about 0.3 e at most, in perchlorates, where our DFT code's match a calculation with all the electrons."}, "notes": ["Sites are numbered by element in the order of the structure's list, and are given only where an element's atoms differ by 0.05 e or more.", "A Bader charge is not an oxidation state: in a salt it's usually smaller, and in an alloy it also counts how the atoms share the space.", "Our own script averages the atoms' charges, and gives any maximum of the density on a bond between two like atoms of a non-metal or metalloid to those atoms.", "Electrons between the atoms, as in an electride, count as an atom's unless the density has a maximum there.", "The remaining notes are on the crystal's structure and ground state.", "r²SCAN can give a metal moments that are too large, or that the real one lacks, and can choose the wrong order."], "caution": "The crystal's structure or ground state is in some doubt; see the notes after the results.", "structure": {"cell": {"a": 2.998, "c": 14.968}, "sites": [["V", "2g", 0, 0, 0.0997], ["V", "2g", 0, 0, 0.2995], ["Ru", "1c", 0.5, 0.5, 0], ["Ru", "2h", 0.5, 0.5, 0.1981], ["Ru", "2h", 0.5, 0.5, 0.4017], ["Ge", "1b", 0, 0, 0.5]], "relaxed_in": "r²SCAN", "starting_structure": "a calculated one from the Alexandria database"}, "values": {"mean_charges_e": {"V": 1.13, "Ru": -0.96, "Ge": 0.3}, "charges_of_unlike_sites_e": {"Ru1": -1.1, "Ru2": -1.11, "Ru3": -0.74}, "mean_basin_volumes_Å3": {"V": 9.3, "Ru": 17.1, "Ge": 12.1}}, "ground_state": {"method": "r²SCAN", "program": "our DFT code", "energy_above_hull_meV_per_atom": 59, "magnetic_order": "ferromagnetic", "kind_of_order_is_decided_in_this_method": false}, "notes_on_the_results": {"notes": ["The remaining notes are on the crystal's structure and ground state.", "The magnetic order is undecided, since the lowest states are too close to rank with confidence."]}, "run_times": {"this_property": ["Our DFT code, r²SCAN single point with Bader charges (10 atoms, 1,024 k-points, spin-polarised): 37 s on 16 vCPUs (AMD EPYC)."]}}